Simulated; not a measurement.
{"formula": "Ca2Ir2Zn", "space_group": "Immm", "property": "magnetic ground state among collinear orders", "method": {"name": "r²SCAN", "program": "dft", "known_error": "On metals with no moment on V to Ni or in an f shell in our tests, it told rightly whether a magnet has a net moment or is an antiferromagnet in 4 of 7, gave moments to 7 of 18 that have no magnetic order, and made weak magnets' moments several times too large. Its competing phases and elements may have used any of our builds. Put on one zero, their energies agreed within 0.13 meV per atom in nine of ten, but about one magnetic run in fifty ended in another state."}, "notes": ["The moments are spins alone, and a site's is that within a sphere whose radius is about 0.4 of its atom's shortest bond.", "The values with spin–orbit coupling rest on a further run, with no atom moved and the spins started along c. All the others leave it out.", "The magnetic orders were compared without spin–orbit coupling, which is strong on Ir, and can change which is lowest."], "caution": "Some of these results are doubtful; see the notes after them.", "structure": {"cell": {"a": 4.29, "b": 5.337, "c": 8.919}, "sites": [["Ca", "4i", 0, 0, 0.3028], ["Ir", "4g", 0, 0.265, 0], ["Zn", "2b", 0, 0.5, 0.5]], "relaxed_in": "r²SCAN", "starting_structure": "a calculated one from the Open Quantum Materials Database"}, "values": {"magnetic_order": "antiferromagnetic", "kind_of_order_is_decided_in_this_method": false, "net_moment_μB_per_formula_unit": 0.0, "site_moments_μB": {"Ir": [0.32, -0.32]}, "with_spin_orbit": {"sizes_of_spin_moments_μB": {"Ir": 0.16}}, "without_it_on_the_same_k_points": {"sizes_of_spin_moments_μB": {"Ir": 0.3}}, "list_of_orders": [{"order": "parallel spins", "energy_meV_per_magnetic_atom": 0}, {"order": "the ground state's order (spins opposed in all of the Ir–Ir pairs at 4.30 Å, half at 4.95 Å and all at 4.98 Å)", "energy_meV_per_magnetic_atom": 2.2}, {"order": "spins opposed in none of the Ir–Ir pairs at 4.30 Å, all at 4.95 Å and none at 4.98 Å", "energy_meV_per_magnetic_atom": 3.3}, {"order": "no moments", "energy_meV_per_magnetic_atom": 9.0}]}, "ground_state": {"method": "r²SCAN", "program": "dft", "energy_above_hull_meV_per_atom": 25}, "notes_on_the_results": {"notes": ["By their coarse meshes of k-points, the list's energies can be several meV off.", "The magnetic order is undecided, since the lowest states are too close to rank with confidence. One of them has a net moment of 0.6 μB per formula unit, and the values are for another. Spins are parallel out to 2.83 Å, and opposed in all of the Ir–Ir pairs at 4.29 Å and in half at 4.95 Å. The spins form alternating (101) layers, 3.9 Å apart. DFT often gives a metal weak moments that the real one lacks, so this one's may not be real.", "This is the lowest state found from 11 collinear starts. The list's distances and energies, per Ir, are from rougher runs with fewer k-points, on the structure relaxed from parallel spins. With the two compared states relaxed and with the full k-points, this state lies 0.5 meV per Ir below parallel spins."]}}